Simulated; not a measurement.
{"formula": "Sr3InGe3", "space_group": "C2/m", "property": "relaxed structure and formation energy", "method": {"name": "r²SCAN", "program": "dft", "known_error": "On alloys and other crystals with few anions or none in our tests, it missed measured formation enthalpies by 0.05 eV per atom and volumes by 1.5% on average. Its competing phases and elements may have used any of our builds. Put on one zero, their energies agreed within 0.13 meV per atom in nine of ten, but about one magnetic run in fifty ended in another state."}, "notes": ["The hull is built from a list of measured and predicted phases of these elements, in the same method. Most of those were relaxed by a learned potential and then loosely by DFT, which in a few left the potential's cell as it was.", "The states at the Fermi level are averaged over about 0.1 eV.", "A label such as Sr1 counts that element's sites, in the structure's order.", "The formation energy is relative to fcc Sr (ferromagnetic in r²SCAN, unlike the real metal; the moments lower that metal by about 8 meV per Sr atom), tetragonal In and diamond Ge.", "Our list of phases has no other structure of this formula, so none was compared."], "values": {"formation_energy_eV_per_atom": -0.628, "energy_above_hull_meV_per_atom": 40, "cohesive_energy_eV_per_atom": 3.4, "band_gap_eV": 0.0, "states_at_fermi_level_per_eV_per_atom": 0.18, "unenhanced_sommerfeld_coefficient_mJ_per_K2_per_mol_of_atoms": 0.42, "density_g_per_cm3": 5.01, "volume_Å3_per_atom": 28.21, "magnetic_order": "none", "dimensions_of_bonding": 3, "is_polar": false, "nearest_neighbours_Å": {"Ge–Ge": 2.62, "In–Ge": 2.78, "Sr–Ge": 3.14}, "neighbours": {"Sr1": "7 Ge at 3.33 to 3.87 Å, 4 In (2 at 3.36, 1 at 3.59 and 1 at 3.79 Å) and 5 Sr at 3.75 to 4.24 Å", "Sr2": "7 Ge at 3.22 to 3.53 Å and 8 Sr at 3.85 to 4.24 Å", "Sr3": "6 Ge at 3.14 to 3.46 Å, 2 In at 3.53 Å and 7 Sr at 3.85 to 4.17 Å", "In": "4 Ge (1 at 2.78, 2 at 2.83 and 1 at 2.90 Å), 6 Sr at 3.36 to 3.79 Å and 2 In at 3.76 Å", "Ge1": "3 In (1 at 2.78 and 2 at 2.83 Å), 5 Sr (1 at 3.14, 2 at 3.36 and 2 at 3.51 Å) and 1 Ge at 3.27 Å [1 more Sr at 3.87 Å]", "Ge2": "2 Ge at 2.62 and 2.63 Å (104° apart) and 7 Sr at 3.26 to 3.53 Å", "Ge3": "1 Ge at 2.63 Å, 1 In at 2.90 Å and 7 Sr at 3.22 to 3.46 Å"}, "lowest_mixture_of_other_formulas": [{"formula": "SrGe", "space_group": "Cmcm", "share_of_atoms": 0.571, "formation_energy_eV_per_atom": -0.721, "structure_is_from": "the Materials Project"}, {"formula": "SrGe2", "space_group": "P-3m1", "share_of_atoms": 0.214, "formation_energy_eV_per_atom": -0.572, "structure_is_from": "the Materials Project"}, {"formula": "SrIn2", "space_group": "P6_3/mmc", "share_of_atoms": 0.214, "formation_energy_eV_per_atom": -0.621, "structure_is_from": "the Materials Project"}], "energy_above_that_mixture_meV_per_atom": 40}, "structure": {"cell": {"a": 11.882, "b": 4.747, "c": 14.828, "beta": 109.18}, "sites": [["Sr", "4i", 0.0126, 0, 0.3773], ["Sr", "4i", 0.1058, 0, 0.9253], ["Sr", "4i", 0.2276, 0, 0.2228], ["In", "4i", 0.2808, 0, 0.6036], ["Ge", "4i", 0.3561, 0, 0.4446], ["Ge", "4i", 0.4031, 0, 0.9253], ["Ge", "4i", 0.4823, 0, 0.779]], "relaxed_in": "r²SCAN", "before_relaxation": {"source": "a guess, made by putting other elements into a known structure and scaling its cell", "space_group": "C2/m", "cell": {"a": 11.988, "b": 4.74, "c": 14.874, "beta": 110.02}, "sites": [["Sr", "4i", 0.0187, 0, 0.3832], ["Sr", "4i", 0.1042, 0, 0.9225], ["Sr", "4i", 0.2334, 0, 0.2267], ["In", "4i", 0.2778, 0, 0.6041], ["Ge", "4i", 0.336, 0, 0.4487], ["Ge", "4i", 0.3993, 0, 0.9243], ["Ge", "4i", 0.4701, 0, 0.7706]]}}, "notes_on_the_results": {"notes": ["DFT reaches this structure both by itself and after a learned potential has taken the relaxation's first steps. No distortion of lower symmetry was looked for, except any that an order of spins or orbitals brings, so the crystal may be unstable against one.", "No moments survive from a start with parallel spins.", "It has no gap, as the valence and conduction bands overlap, by at least 0.29 eV."]}, "run_times": {"relaxation_and_ground_state": ["The learned potential PET-MAD, first guess at the structure, which DFT may not use (14 atoms): 12 s on 4 vCPUs (Intel Xeon).", "r²SCAN single point, 2 runs (14 atoms, spin-polarised): 28 s (25 k-points) and 33 s (30 k-points) on 4 vCPUs (Intel Xeon).", "r²SCAN single point, 3 runs (14 atoms): from 6 s (108 k-points, spin-polarised, light settings) to 9 s (288 k-points) on 16 vCPUs (AMD EPYC), summing to 22 s.", "r²SCAN relaxation, 2 runs (14 atoms, 6 steps): 10 s (36 k-points) and 36 s (120 k-points) on 16 vCPUs.", "r²SCAN single point with band energies, 3 runs (14 atoms, 144 k-points): from 10 s (bands at 68 k-points) to 49 s (bands at 178 k-points) on 16 vCPUs, summing to 81 s.", "Together these used 45 vCPU-minutes."]}}